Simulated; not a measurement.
{"formula": "Ca2MnCu3As4", "space_group": "P-4m2", "property": "band gap", "method": {"name": "HSE06, without phonons or spin–orbit coupling", "program": "dft", "known_error": "In our tests HSE06 closed several narrow gaps, of up to 0.3 eV, and an optical one of 0.75 eV. A zero can also be false where the real crystal has a lower symmetry."}, "notes": ["The run keeps the crystal's symmetry, so it could miss a gap that needs orbitals or charges to order.", "The remaining notes are on the crystal's structure and ground state.", "r²SCAN can give a metal moments that are too large, or that the real one lacks, and can choose the wrong order."], "structure": {"cell": {"a": 4.223, "c": 10.173}, "sites": [["Ca", "2g", 0, 0.5, 0.2604], ["Mn", "1a", 0, 0, 0], ["Cu", "1b", 0.5, 0.5, 0], ["Cu", "2g", 0, 0.5, 0.6266], ["As", "1c", 0.5, 0.5, 0.5], ["As", "1d", 0, 0, 0.5], ["As", "2g", 0, 0.5, 0.8606]], "relaxed_in": "r²SCAN", "starting_structure": "a calculated one from the Alexandria database"}, "values": {"band_gap_eV": 0.0}, "ground_state": {"method": "r²SCAN", "program": "dft", "energy_above_hull_meV_per_atom": 29, "band_gap_eV": 0.0, "magnetic_order": "antiferromagnetic"}, "run_times": {"this_property": ["HSE06 single point with band energies (20 atoms, 75 k-points, bands at 9 k-points, spin-polarised): 2.1 min on 32 vCPUs (AMD EPYC).", "HSE06 single point (20 atoms, 75 k-points, spin-polarised): 70 s on 16 vCPUs (AMD EPYC).", "Together these used 87 vCPU-minutes."]}}